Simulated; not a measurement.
{"formula": "Mo3Ga", "space_group": "Pm-3n", "property": "phonon spectrum", "method": {"name": "harmonic phonons by finite displacements in r²SCAN", "program": "The DFT code for the forces and phonopy 4.13 for the interpolation, with our own scripts for the force constants and sums", "known_error": "In our tests on crystals that r²SCAN makes metals without moments, the entropy at 298 K was typically 2% from the measured one and at worst 13% too low (13 crystals), the highest optical frequency at Γ, without any longitudinal shift, typically 4% and at worst 14% (14), and the zone's boundary wasn't tested."}, "notes": ["The force constants are from frozen waves at 5 distinct wavevectors, on a superlattice that is at least 13 Å across.", "The electrons are smeared by 0.15 eV, which weakens any anomaly that comes from the Fermi surface.", "The sums over the modes are given whether or not the crystal survives to each temperature, and leave out anharmonicity, thermal expansion and the electrons' part.", "The k-points can move a metal's low modes far: in our tests a denser mesh raised one by half in one metal, and made a large imaginary one real in another.", "An instability that the Fermi surface causes between the calculated wavevectors could be missed, as could a weak one to a uniform strain.", "The Debye temperature is that of a Debye spectrum with the same mean frequency, and can lie far from the usual one, which rests on the sound waves.", "The dispersion's lines are in the reciprocal axes of the conventional cell, and run from Γ up to the wave that doubles the primitive cell. A point with * is interpolated, which is least sure for the lowest branches, and can make a real mode imaginary."], "values": {"has_imaginary_modes": false, "highest_frequency_cm-1": 294, "optical_frequencies_at_gamma_cm-1": [142, 142, 142, 155, 155, 155, 197, 197, 197, 206, 206, 206, 229, 229, 229, 252, 252, 252, 267, 270, 270], "frequencies_at_zone_boundary_cm-1": {"X": [99, 99, 108, 108, 160, 160, 169, 169, 177, 177, 200, 200, 203, 203, 205, 205, 241, 241, 247, 247, 248, 248, 283, 283], "M": [124, 124, 142, 155, 163, 163, 167, 171, 181, 190, 190, 192, 198, 198, 201, 204, 230, 244, 244, 253, 253, 265, 269, 273], "R": [167, 167, 167, 167, 167, 167, 169, 169, 169, 169, 205, 205, 205, 205, 205, 205, 217, 217, 269, 269, 269, 269, 269, 269]}, "dispersion_cm-1": {"(ζ, 0, 0)": {"ζ = 0": [0, 0, 0, 142, 142, 142, 155, 155, 155, 197, 197, 197, 206, 206, 206, 229, 229, 229, 252, 252, 252, 267, 270, 270], "ζ = 1/8*": [28, 28, 57, 140, 140, 145, 157, 157, 160, 196, 196, 198, 201, 201, 206, 226, 233, 233, 246, 252, 252, 271, 273, 274], "ζ = 1/4*": [54, 54, 110, 133, 133, 153, 159, 159, 177, 185, 185, 200, 200, 200, 206, 217, 234, 239, 239, 251, 251, 274, 279, 281], "ζ = 3/8*": [80, 80, 121, 121, 154, 160, 160, 166, 174, 174, 202, 202, 202, 203, 206, 209, 218, 244, 244, 250, 250, 267, 282, 282], "ζ = 1/2": [99, 99, 108, 108, 160, 160, 169, 169, 177, 177, 200, 200, 203, 203, 205, 205, 241, 241, 247, 247, 248, 248, 283, 283]}, "(ζ, ζ, 0)": {"ζ = 0": [0, 0, 0, 142, 142, 142, 155, 155, 155, 197, 197, 197, 206, 206, 206, 229, 229, 229, 252, 252, 252, 267, 270, 270], "ζ = 1/8*": [39, 48, 75, 138, 142, 143, 157, 159, 165, 194, 195, 197, 198, 199, 204, 226, 233, 236, 246, 247, 252, 274, 277, 278], "ζ = 1/4*": [75, 93, 131, 136, 148, 148, 157, 171, 179, 182, 187, 195, 196, 196, 204, 218, 232, 236, 238, 245, 252, 279, 286, 290], "ζ = 3/8*": [106, 126, 134, 150, 155, 162, 164, 168, 179, 190, 191, 192, 201, 201, 202, 214, 225, 228, 233, 251, 253, 275, 280, 285], "ζ = 1/2": [124, 124, 142, 155, 163, 163, 167, 171, 181, 190, 190, 192, 198, 198, 201, 204, 230, 244, 244, 253, 253, 265, 269, 273]}, "(ζ, ζ, ζ)": {"ζ = 0": [0, 0, 0, 142, 142, 142, 155, 155, 155, 197, 197, 197, 206, 206, 206, 229, 229, 229, 252, 252, 252, 267, 270, 270], "ζ = 1/8*": [55, 55, 89, 140, 140, 143, 158, 165, 165, 191, 196, 196, 197, 197, 201, 230, 230, 238, 247, 247, 247, 277, 281, 281], "ζ = 1/4": [103, 103, 140, 140, 150, 152, 171, 182, 182, 184, 184, 184, 195, 195, 201, 226, 226, 240, 240, 241, 243, 285, 294, 294], "ζ = 3/8*": [143, 143, 150, 150, 161, 165, 175, 175, 183, 183, 187, 200, 203, 203, 214, 214, 219, 231, 247, 247, 247, 283, 288, 288], "ζ = 1/2": [167, 167, 167, 167, 167, 167, 169, 169, 169, 169, 205, 205, 205, 205, 205, 205, 217, 217, 269, 269, 269, 269, 269, 269]}}, "density_of_states": {"bin_width_cm-1": 20, "percent_of_modes": [0, 0, 0, 1, 2, 3, 7, 10, 14, 17, 12, 10, 12, 5, 8]}, "mean_frequency_cm-1": 198, "mean_frequency_by_element_cm-1": {"Mo": 198, "Ga": 198}, "debye_temperature_of_the_mean_frequency_K": 379, "widest_gap_cm-1": 0, "zero_point_energy_meV_per_atom": 36.7, "vibrational_free_energy_meV_per_atom": {"50 K": 37, "100 K": 35, "200 K": 21, "298 K": -4, "600 K": -121, "1000 K": -335}, "vibrational_entropy_J_per_K_mol_atoms": {"50 K": 1.3, "100 K": 7.1, "200 K": 19.3, "298 K": 28.1, "600 K": 44.8, "1000 K": 57.4}, "isochoric_heat_capacity_J_per_K_mol_atoms": {"50 K": 3.9, "100 K": 13.4, "200 K": 21.0, "298 K": 23.0, "600 K": 24.5, "1000 K": 24.8}, "isochoric_specific_heat_at_298_K_J_per_g_K": 0.258, "mean_on_site_force_constant_N_per_m": {"Mo": 236, "Ga": 172}, "rms_displacement_along_one_axis_at_298_K_Å": {"Mo": 0.053, "Ga": 0.062}, "rms_displacement_along_one_axis_at_0_K_Å": {"Mo": 0.031, "Ga": 0.037}}, "structure": {"cell": {"a": 4.939}, "sites": [["Mo", "6c", 0.25, 0, 0.5], ["Ga", "2a", 0, 0, 0]], "relaxed_in": "r²SCAN", "starting_structure": "a measured one from the Crystallography Open Database"}, "ground_state": {"method": "r²SCAN", "program": "dft", "energy_above_hull_meV_per_atom": 0, "magnetic_order": "none"}, "notes_on_the_results": {"notes": ["The zone's boundary is listed only where a wave doubles the cell. The softest mode there has 66% of its kinetic energy on Mo and 34% on Ga, and moves the atoms mostly across the wavevector. Ga moves furthest.", "The spectrum has no gap wider than 6 cm⁻¹."]}, "run_times": {"this_property": ["r²SCAN single point (8 atoms, 1,024 k-points): 11 s on 4 vCPUs (AMD EPYC).", "r²SCAN single point, 10 runs: from 28 s (8 atoms, 1,024 k-points) to 2.1 min (32 atoms, 256 k-points) on 16 vCPUs (AMD EPYC), summing to 12 min.", "phonopy, phonon spectrum and thermal properties from given force constants (8 atoms): 2 s on 4 vCPUs (AMD EPYC).", "phonopy, phonon density of states from given force constants (8 atoms): 2 s on 4 vCPUs (AMD EPYC).", "phonopy, phonon dispersion from given force constants (8 atoms): 1 s on 4 vCPUs (AMD EPYC).", "Together these used 3.1 vCPU-hours."]}}